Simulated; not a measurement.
{"formula": "Na2N2F", "space_group": "R-3m", "property": "magnetic ground state among collinear orders", "method": {"name": "r²SCAN", "program": "dft", "known_error": "On metals with no moment on V to Ni or in an f shell in our tests, it told rightly whether a magnet has a net moment or is an antiferromagnet in 4 of 7, gave moments to 7 of 18 that have no magnetic order, and made weak magnets' moments several times too large. Its competing phases and elements may have used any of our builds. Put on one zero, their energies agreed within 0.13 meV per atom in nine of ten, but about one magnetic run in fifty ended in another state."}, "notes": ["The moments are spins alone, and a site's is that within a sphere whose radius is about 0.4 of its atom's shortest bond."], "caution": "Some of these results are doubtful; see the notes after them.", "structure": {"cell": {"a": 3.246, "c": 21.121}, "sites": [["Na", "6c", 0, 0, 0.2696], ["N", "6c", 0, 0, 0.4725], ["F", "3a", 0, 0, 0]], "relaxed_in": "r²SCAN", "starting_structure": "a calculated one from the Alexandria database"}, "values": {"magnetic_order": "ferromagnetic", "kind_of_order_is_decided_in_this_method": false, "net_moment_μB_per_formula_unit": 0.35, "magnetisation_T": 0.063, "site_moments_μB": {"N": 0.05}, "spin_polarisation_at_fermi_level_percent": -47}, "ground_state": {"method": "r²SCAN", "program": "dft", "energy_above_hull_meV_per_atom": 20}, "notes_on_the_results": {"notes": ["The polarisation is averaged over about 0.1 eV, and is negative since it favours the minority spin.", "The magnetic order is undecided, since a rougher run with opposed spins, which are slight within the atomic spheres, ended near or below parallel spins and wasn't followed up. The values are for the lowest of the other states. DFT often gives a metal weak moments that the real one lacks, so this one's may not be real.", "No state is clearly lower than this one, of those found from five collinear starts. One rougher run, whose opposed spins are slight within the atomic spheres, ended 0.2 meV per N below parallel spins, and isn't counted among the other states."]}}